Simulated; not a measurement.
{"formula": "K3Ac2NpSe6", "space_group": "C2/m", "property": "electric field gradients and quadrupole couplings", "method": {"name": "r²SCAN+rVV10", "program": "dft", "known_error": "In our tests on 74 crystals, none a known magnet or with a U, 83 quadrupole couplings lay typically 10% from the measured ones, but small ones can be far off, and in four salts with nearly degenerate d orbitals Fe's Mössbauer splittings were mostly 1.6 to 3 times too large."}, "notes": ["The gradients are for atoms at rest. Vzz is the tensor's principal value of largest size. A coupling is the size of eQVzz/h, for the isotope's tabulated quadrupole moment Q (Stone, IAEA, INDC(NDS)-0833, 2021). A site's number counts its element's sites in the structure's order.", "Spin–orbit coupling is left out, which can move the gradients at and beside Np. In our tests it moved some heavy elements' by next to nothing, and Bi's in Bi₂Se₃ by over half.", "We haven't compared a gradient at Ac with measurement, so the known error doesn't cover it.", "The gradients are those of the magnetic state, whose order, uneven filling of the orbitals or slight distortion can give a site a gradient or an asymmetry that the structure's symmetry forbids. Where it makes a site's atoms differ, the largest is given. An NQR line leaves out the hyperfine field of that order, which would split it.", "The remaining notes are on the crystal's structure and ground state.", "A partly filled 5f shell has several states in r²SCAN, and a calculation can end in one that is up to 0.1 eV per atom above the lowest, with another gap and another ranking of the magnetic orders.", "The ground state's moments on neptunium are the spins alone, without the orbital moments that spin–orbit coupling brings. The real moments on neptunium, and their order, may be quite different, or they may vanish.", "r²SCAN puts the filled 5f levels of neptunium too high and the empty ones too low, so the real gap may be much wider than r²SCAN's.", "With spin–orbit coupling a gap in r²SCAN+rVV10 is usually too narrow, so it needn't be nearer the real one than the gap without.", "r²SCAN+rVV10 can choose the wrong magnetic order, or give one to a crystal that really has none."], "caution": "The crystal's structure or ground state is in some doubt; see the notes after the results.", "structure": {"cell": {"a": 7.748, "b": 13.42, "c": 7.997, "beta": 108.92}, "sites": [["K", "2a", 0, 0, 0], ["K", "4g", 0, 0.3321, 0], ["Ac", "4h", 0, 0.1668, 0.5], ["Np", "2d", 0, 0.5, 0.5], ["Se", "4i", 0.2522, 0, 0.7184], ["Se", "8j", 0.2335, 0.3392, 0.7192]], "relaxed_in": "r²SCAN+rVV10", "starting_structure": "a calculated one from the Alexandria database"}, "values": {"sites": {"K1": {"Vzz_1e21_V_per_m2": -0.97, "asymmetry": 0.54, "Vzz_axis": "at 42° to its shortest bond (to Se)", "isotope": "39K", "quadrupole_coupling_size_MHz": 1.41, "highest_NQR_line_MHz": 0.737}, "K2": {"Vzz_1e21_V_per_m2": -0.82, "asymmetry": 0.07, "Vzz_axis": "along c", "isotope": "39K", "quadrupole_coupling_size_MHz": 1.19, "highest_NQR_line_MHz": 0.595}, "Ac": {"Vzz_1e21_V_per_m2": 10.7, "asymmetry": 0.05}, "Np": {"Vzz_1e21_V_per_m2": null}, "Se1": {"Vzz_1e21_V_per_m2": 1.26, "asymmetry": 0.37}, "Se2": {"Vzz_1e21_V_per_m2": 1.97, "asymmetry": 0.08}}}, "ground_state": {"method": "r²SCAN+rVV10", "program": "dft", "energy_above_hull_meV_per_atom": 6, "magnetic_order": "antiferromagnetic"}, "notes_on_the_results": {"notes": ["In 10²¹ V/m², Vzz comes out as +7.3 (asymmetry 0.28) at Np. That isn't given as a value, since the f shell may be partly filled, and this calculation can't be relied on for which of its orbitals are filled.", "The remaining notes are on the crystal's structure and ground state.", "The ground state's band edges weren't searched for again with spin–orbit coupling, so its gap with that may be too wide."]}, "run_times": {"this_property": ["r²SCAN+rVV10 single point with electric field gradients (24 atoms, 54 k-points, spin-polarised): 19 min on 16 vCPUs (Intel Xeon)."]}}